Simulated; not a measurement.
{"formula": "Ba(SeH)I", "space_group": "C2/m", "property": "electric field gradients and quadrupole couplings", "method": {"name": "r²SCAN+rVV10", "program": "dft", "known_error": "In our tests on 74 crystals, 83 quadrupole couplings of various elements lay typically 10% from the measured ones, and within 25% four times in five, though small ones can be far off."}, "notes": ["The gradients are for atoms at rest. Vzz is the tensor's principal value of largest size. A coupling is the size of eQVzz/h, for the isotope's tabulated quadrupole moment Q (Stone, IAEA, INDC(NDS)-0833, 2021).", "Spin–orbit coupling is left out, which can move the gradients at and beside I. In our tests it moved some heavy elements' by next to nothing, and Bi's in Bi₂Se₃ by over half.", "Our tests had no ²H.", "The remaining notes are on the crystal's structure and ground state.", "The gap in r²SCAN+rVV10 is typically 20 to 30% too narrow, by our tests."], "caution": "Some of these results are doubtful; see the notes after them.", "values": {"sites": {"Ba": {"Vzz_1e21_V_per_m2": 5.45, "asymmetry": 0.07, "isotope": "137Ba", "quadrupole_coupling_size_MHz": 31.1, "highest_NQR_line_MHz": 15.6}, "H": {"Vzz_1e21_V_per_m2": 1.81, "asymmetry": 0.02, "isotope": "2H", "quadrupole_coupling_size_MHz": 0.125, "highest_NQR_line_MHz": 0.095}, "Se": {"Vzz_1e21_V_per_m2": 37.3, "asymmetry": 0.1}, "I": {"Vzz_1e21_V_per_m2": -3.6, "asymmetry": 0.91, "Vzz_axis": "towards a neighbouring Ba", "isotope": "127I", "quadrupole_coupling_size_MHz": 59.8, "highest_NQR_line_MHz": 16.1}}}, "structure": {"cell": {"a": 11.954, "b": 5.282, "c": 9.048, "beta": 104.27}, "sites": [["Ba", "4i", 0.1974, 0, 0.2398], ["H", "4i", 0.4885, 0, 0.6161], ["Se", "4i", 0.363, 0, 0.5911], ["I", "4i", 0.1168, 0, 0.8403]], "relaxed_in": "r²SCAN+rVV10", "starting_structure": "a calculated one, made by putting other elements into a structure from the Materials Project or the Crystallography Open Database and relaxing it with the learned potential PET-OMat"}, "ground_state": {"method": "r²SCAN+rVV10", "program": "dft", "energy_above_hull_meV_per_atom": 48, "magnetic_order": "none"}, "notes_on_the_results": {"notes": ["By Löwdin's projections, I's p orbital along the axis of Vzz holds 1.81 electrons, and the two across it 1.80 each on average. These counts move charge from anions to cations, so they compare only between sites with like neighbours, and to about 0.03 electron. In our tests an imbalance of under 0.2 electron followed the gradient poorly.", "Where the asymmetry is near 1, Vzz's sign and axis say little."]}, "run_times": {"this_property": ["r²SCAN+rVV10 single point with electric field gradients (8 atoms, 144 k-points): 38 s on 4 vCPUs (AMD EPYC).", "r²SCAN+rVV10 single point (8 atoms, 144 k-points): 46 s on 4 vCPUs (AMD EPYC).", "Together these used 5.6 vCPU-minutes."]}}